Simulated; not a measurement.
{"material": "amorphous TeO₂", "defect": "F in place of O", "method": "These results are calculated by density functional theory, in the hybrid HSE06 unless a key names another functional. The film is modelled by 6 periodic cells, with no surface, which were chosen from 8 for a low energy and a wide gap. First the learned potential PET-MAD-S 1.6 quenched them from the melt at about 50 K/ps, with springs to keep hot anions from pairing. r²SCAN then aged each by keeping whichever of over 100 local disturbances lowered it, and r²SCAN+rVV10 relaxed it to zero stress. Plain r²SCAN then relaxed its atoms once more. Each site is a random O atom of a cell. The film only relaxes about the defect, and isn't melted or annealed with it, so an impurity that was there during growth may be bonded otherwise. Our plane-wave PAW DFT code relaxed each charge at fixed volume and spin, first in r²SCAN (500 eV) from distorted starts and from the neighbouring charges' structures, and then in HSE06 (450 eV) from the best of those, at Γ. Spin–orbit coupling and zero-point motion are left out. Charged cells have Kumagai and Oba's correction, and vertical levels that of Gake et al., both in our own code, with the film's dielectric constants from perturbation theory in r²SCAN, at Γ in one to three of its cells.", "known_error": "In our tests, mostly on vacancies, H and main-group guests in oxides and nitrides, a site's thermodynamic level in HSE06 moved by 0.05 eV in VASP at the same structures (root mean square), by 0.2 in a cell four times as large, and by 0.2 with 60% more starts, which moved a mean of six sites by 0.1. Most hardly moved, and a few by 1 eV or more. Those starts moved HSE06's vertical levels by 0.4 eV, and formation energies in both HSE06 and r²SCAN by 0.2, apart from two sites in Si₃N₄. Where we compared them, HSE06's gaps of such cells lay from about 1.5 eV under measured ones (SiO₂ and AlN) to about 1 over (Nb₂O₅), so whether a level near an edge is in a real film's gap isn't settled.", "check_against_measurements": "In HSE06, eleven vertical levels in amorphous oxides were 0.9 eV from measured absorption, photoemission and detrapping energies (root mean square), which misses our bar of 0.6, though an absorption also has the attraction that these leave out. The error in a change was 1.2 eV, against 2.1 for predicting none. HSE06's thermodynamic levels in two silicate glasses failed against redox potentials in melts: under 80% of pairs were in order, and changes were worse than predicting none. A melt compensates each charge and these cells don't, and the errors follow the defect's charge, by about 1 eV for each unit.", "definitions": "A level is the Fermi level at which two relaxed charges are equal in energy, whatever barrier lies between them. A vertical level keeps the atoms of its first charge, and has no attraction between electron and hole. Each method's edges are its own highest filled and lowest empty levels of the same cell with nothing added. They can be tail states, and they and the film's own traps can lie on the miscoordinated atoms that a fast quench leaves. U is the level at which a charge gains an electron less that at which it loses one. It is given only at sites where every carrier is on or beside the defect, so its mean needn't be the difference of the mean levels. A carrier counts as spread if under about half of it lies in a sphere of 15 atoms' volume. So small a cell can't hold a shallow, hydrogen-like state. A state with no unpaired electron is spin-restricted. Each method has its own state of each charge, which is the lowest that it found, except that one with a spread carrier has to be 0.7 eV lower to count, and one with a carrier trapped elsewhere 0.5 eV. Charges that weren't tried can be lower, as the film itself can trap further carriers. A bond is any contact within 0.45 Å of the covalent radii's sum that no third atom bridges at over 80°. Formation energies have the Fermi level at the method's own valence edge, and exchange atoms with F₂ molecules and O₂ molecules. They leave out what the glass itself gained, where undoing the defect shows a gain. An atom's spin or share is that in its Voronoi cell.", "charges_tried": ["+1", "0", "−1"], "site": "2 of 6", "place_angstrom": [11.3, 3.49, 1.81], "bonds_of_the_O_that_was_there_in_r2scan": "Te at 1.93, Te at 2.16, Te at 2.46 Å", "the_host_cells_atoms_by_number_of_bonds_in_r2scan": {"O": {"1": 3, "2": 61, "3": 4}, "Te": {"3": 4, "4": 23, "5": 7}}, "structure_before_relaxing_made_from_the_r2scan_host": {"lattice_angstrom": [[11.875, -0.274, -0.096], [-0.276, 11.321, -0.369], [-0.094, -0.368, 12.148]], "positions_angstrom": {"O1": [9.17, 8.44, 3.34], "O2": [10.8, 4.76, 4.4], "O3": [7.98, 9.29, 10.76], "O4": [1.72, 1.35, 4.71], "O5": [10.44, 8.82, 9.7], "O6": [8.08, 7.05, 5.63], "O7": [1.74, 7.91, 6.35], "O8": [5.51, 1.97, 8.51], "O9": [10.52, 5.66, -0.03], "O10": [5.07, 6.72, 0.19], "O11": [6.28, 2.93, 11.0], "O12": [9.37, 10.06, 1.0], "O13": [4.17, 10.46, 2.33], "O14": [7.7, 7.61, 0.22], "O15": [1.58, 10.62, 2.7], "O16": [9.9, 0.14, 11.17], "O17": [0.99, 3.22, 6.39], "O18": [2.23, 3.52, 2.5], "O19": [8.88, -0.44, 8.78], "O20": [7.36, 4.9, 0.74], "O21": [0.76, 5.77, 2.8], "O22": [0.25, 9.66, 0.37], "O23": [8.53, 2.53, 0.25], "O24": [9.16, 2.51, 4.29], "O25": [6.37, 0.88, 1.3], "O26": [0.35, 1.1, 0.58], "O27": [8.55, 2.21, 9.59], "O28": [0.3, 5.45, 7.47], "O29": [3.61, 11.14, 4.86], "O30": [8.28, 4.85, 3.25], "O31": [1.96, 0.86, 10.49], "O32": [6.3, 7.31, 8.41], "O33": [2.4, 10.84, -0.3], "O34": [9.06, -0.07, 3.71], "O35": [6.24, 4.85, 7.01], "O36": [5.52, 9.55, 0.29], "O37": [9.56, 2.47, 6.93], "O38": [11.2, 7.95, 7.11], "O39": [9.17, 9.71, 5.78], "O40": [3.91, 3.78, 5.82], "O41": [6.52, 9.47, 6.56], "O42": [0.54, 4.77, 10.27], "O43": [11.07, 10.39, 7.67], "O44": [6.29, 0.84, 3.87], "O45": [3.74, 2.68, 10.6], "O46": [1.04, 10.4, 5.82], "O47": [3.45, 1.93, 0.84], "O48": [1.85, 7.15, 0.04], "O49": [6.03, 10.06, 9.38], "O50": [10.93, 2.6, 11.46], "O51": [3.94, 6.44, 6.24], "O52": [4.9, 3.08, 2.72], "O53": [6.54, 3.3, 4.79], "O54": [8.67, 6.76, 9.83], "O55": [5.05, 7.75, 4.2], "O56": [4.21, 10.77, 7.48], "O57": [4.13, 5.55, 2.65], "O58": [2.5, 7.72, 3.89], "O59": [6.91, 4.81, 9.49], "O60": [3.84, 7.98, 10.49], "O61": [1.45, 7.14, 9.38], "O62": [10.05, 4.32, 8.85], "O63": [6.67, 6.88, 2.59], "O64": [2.94, 1.52, 7.27], "O65": [0.37, 8.28, 2.51], "O66": [1.61, 5.4, 5.06], "O67": [11.09, 0.78, 5.24], "Te68": [2.08, 4.7, 6.76], "Te69": [0.09, 4.82, 0.13], "Te70": [6.03, 10.66, 1.96], "Te71": [0.67, 7.16, 4.13], "Te72": [8.23, 6.32, 1.64], "Te73": [4.78, 7.26, 2.29], "Te74": [3.58, 8.12, 5.48], "Te75": [1.05, 1.15, 6.46], "Te76": [11.56, 5.77, 9.03], "Te77": [0.85, 9.36, 7.4], "Te78": [3.68, 0.81, 11.28], "Te79": [3.72, 3.85, 1.44], "Te80": [10.1, 9.98, 2.67], "Te81": [9.26, 0.92, 5.47], "Te82": [10.19, 2.45, 8.7], "Te83": [7.76, 8.7, 4.92], "Te84": [10.34, 1.6, 0.57], "Te85": [5.13, 3.48, 9.51], "Te86": [4.66, 0.97, 6.77], "Te87": [5.34, 4.9, 5.34], "Te88": [9.64, 9.16, 7.8], "Te89": [7.59, 5.99, 8.17], "Te90": [9.02, 4.38, 4.88], "Te91": [9.47, 8.36, -1.06], "Te92": [6.72, 2.46, 2.99], "Te93": [8.04, -0.22, 10.44], "Te94": [0.83, -0.55, 11.47], "Te95": [0.47, 3.98, 3.51], "Te96": [8.08, 3.63, 11.23], "Te97": [1.73, 9.13, 1.4], "Te98": [5.32, 9.12, 7.94], "Te99": [5.81, 7.73, 11.31], "Te100": [2.72, 6.45, 10.64], "Te101": [3.21, 0.54, 3.6], "F102": [11.3, 3.49, 1.81]}}, "gap_in_hse06_ev": 3.9, "gap_in_r2scan_ev": 3.06, "levels": [{"charges": "+1/0", "above_valence_edge_in_hse06_ev": 3.03, "below_conduction_edge_in_hse06_ev": 0.86, "above_valence_edge_in_r2scan_ev": 2.54, "notes_on_hse06": ["Here the spin changes on the atoms beside the F, and hardly on the F itself."]}, {"charges": "0/−1", "above_valence_edge_in_hse06_ev": 2.03, "below_conduction_edge_in_hse06_ev": 1.87, "above_valence_edge_in_r2scan_ev": 1.66, "notes_on_hse06": ["Here a carrier lies mainly on the film's atoms beyond the defect's first neighbours at charge −1, in a trap that the film has anyway or that the defect made."]}, {"charges": "+1/−1", "above_valence_edge_in_hse06_ev": 2.53, "below_conduction_edge_in_hse06_ev": 1.37, "above_valence_edge_in_r2scan_ev": 2.1, "notes_on_hse06": ["Here a carrier lies mainly on the film's atoms beyond the defect's first neighbours at charge −1, in a trap that the film has anyway or that the defect made."]}], "vertical_levels": [{"from_charge": "0", "to_charge": "+1", "above_valence_edge_in_hse06_ev": 0.49, "below_conduction_edge_in_hse06_ev": 3.4}, {"from_charge": "0", "to_charge": "−1", "above_valence_edge_in_hse06_ev": 3.32, "below_conduction_edge_in_hse06_ev": 0.58}], "states_in_hse06": [{"charge": "+1", "unpaired_electrons": 0, "lowest_of_the_charges_tried_at_fermi_levels": "below 2.53 eV", "formation_energy_in_hse06_ev": -3.06, "formation_energy_in_r2scan_ev": -2.62, "correction_included_in_hse06_ev": 0.03, "bonds_of_the_added_F": "Te at 2.15 Å", "unpaired_electrons_tried_in_either_method": [0], "starts": {"HSE06": 1, "r²SCAN": 9}, "largest_force_ev_per_angstrom": 0.016, "relaxed_positions_of_atoms_that_moved_over_0.15_angstrom": {"O2": [10.86, 4.73, 4.62], "O17": [1.09, 3.18, 6.24], "O28": [0.45, 5.33, 7.53], "O30": [8.45, 4.87, 3.23], "O33": [2.34, 10.76, -0.19], "O48": [1.83, 6.94, 0.0], "O51": [3.81, 6.36, 6.25], "Te68": [2.23, 4.59, 6.74], "Te69": [0.15, 4.94, 0.05], "Te71": [0.6, 7.33, 4.01], "Te95": [0.58, 4.1, 3.84], "Te97": [1.77, 9.26, 1.27], "F102": [11.22, 3.53, 2.0]}}, {"charge": "0", "unpaired_electrons": 1, "carriers": "on or beside the defect", "formation_energy_in_hse06_ev": -0.03, "formation_energy_in_r2scan_ev": -0.08, "bonds_of_the_added_F": "Te at 2.06 Å", "atoms_with_most_spin": [{"atom": "Te95", "spin": 0.63, "from_the_added_atom_angstrom": 2.9, "bonds": "O at 1.94, O at 2.07, O at 2.11 Å"}, {"atom": "O66", "spin": 0.1, "from_the_added_atom_angstrom": 4.9, "bonds": "Te at 1.88, Te at 2.08 Å"}], "unpaired_electrons_tried_in_either_method": [1], "starts": {"HSE06": 2, "r²SCAN": 12}, "largest_force_ev_per_angstrom": 0.019, "relaxed_positions_of_atoms_that_moved_over_0.15_angstrom": {"O2": [10.87, 4.58, 4.51], "O9": [10.65, 5.98, -0.58], "O36": [5.59, 9.47, 0.42], "O66": [1.69, 5.49, 5.16], "Te69": [-0.02, 5.0, 0.02], "Te95": [0.55, 3.86, 3.58], "F102": [10.48, 4.28, 1.4]}}, {"charge": "−1", "unpaired_electrons": 0, "carriers": "some trapped elsewhere in the film", "lowest_of_the_charges_tried_at_fermi_levels": "above 2.53 eV", "formation_energy_in_hse06_ev": 2.0, "formation_energy_in_r2scan_ev": 1.58, "correction_included_in_hse06_ev": 0.07, "bonds_of_the_added_F": "Te at 2.12 Å", "trapped_pairs": [{"what": "a pair of electrons", "mainly_on": [{"atom": "Te95", "share": 0.56, "from_the_added_atom_angstrom": 3.2, "bonds": "O at 1.96, O at 2.03, O at 2.35 Å"}]}], "other_minima": [{"uncorrected_energy_over_this_in_hse06_ev": 0.68, "unpaired_electrons": 0, "carriers": "on or beside the defect"}], "unpaired_electrons_tried_in_either_method": [0, 2], "starts": {"HSE06": 3, "r²SCAN": 27}, "largest_force_ev_per_angstrom": 0.031, "relaxed_positions_of_atoms_that_moved_over_0.15_angstrom": {"O1": [9.6, 8.36, 3.99], "O2": [11.07, 4.6, 4.06], "O3": [8.0, 9.26, 11.0], "O5": [10.52, 8.84, 9.9], "O6": [8.31, 7.33, 6.14], "O8": [5.49, 2.12, 8.45], "O9": [10.67, 6.0, -0.96], "O10": [5.02, 6.55, 0.07], "O12": [9.12, 9.05, 1.39], "O14": [7.71, 7.22, -0.13], "O15": [1.66, 10.45, 2.79], "O16": [9.83, 0.08, 11.84], "O18": [2.35, 3.72, 1.52], "O19": [9.18, -0.32, 9.29], "O20": [7.31, 4.79, 0.94], "O21": [1.05, 5.72, 2.65], "O22": [0.19, 9.79, 0.49], "O24": [9.14, 2.59, 4.03], "O25": [6.76, 0.5, 1.13], "O26": [0.3, 1.26, 0.91], "O27": [8.49, 2.28, 9.74], "O30": [8.29, 5.18, 3.47], "O31": [1.71, 1.16, 10.71], "O33": [2.3, 10.99, -0.36], "O34": [9.14, -0.31, 3.62], "O36": [5.6, 9.16, 0.53], "O37": [9.44, 2.02, 7.09], "O38": [11.34, 8.08, 7.29], "O39": [9.03, 10.17, 5.88], "O42": [0.61, 4.69, 10.14], "O43": [11.33, 10.5, 7.93], "O44": [6.45, 0.83, 3.8], "O47": [3.95, 1.82, 0.68], "O48": [1.71, 7.11, -0.07], "O49": [6.21, 10.12, 9.35], "O52": [4.9, 2.9, 2.76], "O54": [8.73, 7.01, 9.54], "O57": [4.34, 5.39, 2.58], "O62": [10.11, 4.17, 8.68], "O63": [6.65, 7.07, 2.4], "O66": [1.83, 5.48, 5.11], "Te69": [-0.03, 5.1, -0.09], "Te70": [6.15, 10.56, 2.01], "Te71": [0.74, 6.85, 4.15], "Te77": [1.06, 9.37, 7.47], "Te78": [3.53, 0.83, 11.09], "Te79": [4.18, 3.75, 1.21], "Te80": [10.18, 9.66, 2.73], "Te81": [9.22, 0.69, 5.37], "Te82": [10.12, 2.28, 8.78], "Te83": [7.91, 8.77, 5.11], "Te84": [10.35, 1.93, 0.8], "Te88": [9.9, 9.31, 8.15], "Te90": [9.37, 4.32, 4.74], "Te91": [9.4, 8.2, -0.99], "Te92": [6.8, 2.54, 3.15], "Te93": [8.08, -0.25, 10.81], "Te94": [0.69, -0.32, 11.68], "Te95": [0.87, 3.79, 2.91], "Te97": [1.62, 9.04, 1.44], "F102": [10.25, 4.73, 1.19]}}]}